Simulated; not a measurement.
{"formula": "AgNb2Te4", "space_group": "Pm", "property": "optical response and colour of a metal", "method": {"name": "r²SCAN+rVV10", "program": "dft", "known_error": "In our tests on 21 metals, its reflectance near 633 nm missed the measured one by 4 percentage points in the median, but by 19 to 28 in copper, TiN and AuAl₂, and in an earlier test by 38 in VN."}, "notes": ["The spectrum is that of independent particles, without local fields or spin–orbit coupling. The free electrons' damping isn't calculated, but taken as 0.1 eV. The transitions between bands are smeared by 0.1 eV, and their lifetimes, which would smooth peaks and dips, are left out.", "A reflectance is a flat surface's at normal incidence, and the colour is that of its mirror reflection in daylight. They and ε are means over polarisations. The film is free-standing and has that mean ε, and the sunlight is AM1.5G. The sphere is far smaller than the wavelength, and a value for a range is a mean over photon energy. The dip is the lowest clear local minimum from 390 to 750 nm, and its place is only rough.", "The lowest plasmon is taken as the first energy at which ε₁ rises through zero with an ε₂ under 2, or under 5 if that zero is sharp. The strongest peak of energy loss can lie far higher. Over 8 eV ε₁ often grazes zero, so the plasmon can be many eV wide, and another zero could have counted. Its energy hasn't been tested against measurement."], "structure": {"cell": {"a": 6.735, "b": 3.599, "c": 7.822, "beta": 107.11}, "sites": [["Ag", "1a", 0, 0, 0], ["Nb", "1a", 0.2595, 0, 0.4575], ["Nb", "1b", 0.6177, 0.5, 0.4408], ["Te", "1a", 0.4358, 0, 0.1713], ["Te", "1a", 0.9343, 0, 0.643], ["Te", "1b", 0.4554, 0.5, 0.726], ["Te", "1b", 0.9385, 0.5, 0.2591]], "relaxed_in": "r²SCAN+rVV10", "starting_structure": "a calculated one, made by putting other elements into a structure from the Materials Project or the Crystallography Open Database and relaxing it with the learned potential PET-OMat"}, "values": {"unscreened_plasma_energy_of_free_electrons_eV": 1.91, "least_unscreened_plasma_energy_over_polarisations_eV": 1.21, "polarisation_of_plasmon_and_onset": "in the direction in which the crystal conducts best", "lowest_plasmon_eV": 17.56, "interband_onset_eV": null, "reflectance_percent": {"450 nm": 41, "550 nm": 37, "633 nm": 35, "650 nm": 36}, "permittivity_at_633_nm": {"ε1": 8.7, "ε2": 8.0}, "dip_in_reflectance": {"wavelength_nm": 620, "reflectance_percent": 34}, "interband_ε2": {"0.5 eV": 17, "0.75 eV": 15, "1 eV": 13, "1.25 eV": 11, "1.5 eV": 10, "2 eV": 7.7, "3 eV": 12, "5 eV": 11}, "colour_CIELAB": {"L*": 67, "a*": -1, "b*": -5, "C*": 5}, "sunlight_absorbed_by_an_opaque_piece_percent": 60, "daylight_through_a_10_nm_film_percent": 40, "width_of_hyperbolic_range_eV": 0.0, "absorption_of_a_small_sphere_in_water_um2_per_um3": {"400 to 700 nm": 10, "700 to 1350 nm": 5.1}, "mean_interband_ε2_from_800_to_2500_nm": 13}, "ground_state": {"method": "r²SCAN+rVV10", "program": "dft", "energy_above_hull_meV_per_atom": 21, "magnetic_order": "none"}, "notes_on_the_results": {"notes": ["The free electrons' plasma energy is 1.91 eV (2.6 along b, 1.7 at 4° from a and 1.2 nearly perpendicular to the ab plane). The plasmon is given for light polarised in the direction in which the crystal conducts best. That polarisation's ε₁ first rises through zero at 0.63 eV, but with an ε₂ of 22 that is too damped to count as a plasmon. The lowest zero that is sharp, or has little loss, is the plasmon at 17.56 eV.", "Up to 8 eV, the mean ε₂ of the transitions between bands has a local peak of 14 at 4.4 eV. For light polarised in the direction in which the crystal conducts best, the ε₂ of the transitions between bands is already over 1 at 0.3 eV, the lowest energy that is looked at, so no onset is given. A clear window, in which it stays under 1 just above the plasmon, is looked for only where the plasmon lies under 5 eV.", "At 633 nm, depending on the polarisation, the reflectance runs from 33 to 37%, a contrast of 5 points by the unrounded values.", "Between 0.5 and 5 eV, a small sphere of it in water absorbs with its most prominent peak at 1.92 eV, where its cross-section for each volume is 9.0 μm² per μm³ and ε is 2.3 + 9.3i for the polarisation that absorbs most. By 5 eV that cross-section has risen further, to 45. The sphere's plasmon needs ε₁ near −3.5 and a small ε₂.", "From 4.50 eV to 5.40 eV, ε₁ is negative for one polarisation and positive for another, and that is the widest of several such stretches. But to count as hyperbolic it has to be larger in size than ε₂ in both, and no such range is 0.05 eV wide. Within that stretch it comes nearest at 5.06 eV, where ε is −3.0 + 10i at 24° from a and 3.5 + 12i at 41° from c."]}, "run_times": {"this_property": ["r²SCAN+rVV10 single point with independent-particle optics (7 atoms, 320 k-points, 116 bands, k·p interpolation between the k-points): 40 s on 16 vCPUs (AMD EPYC)."]}}